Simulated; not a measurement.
{"formula": "Sr5W3O14", "space_group": "Cc", "property": "piezoelectric response", "method": {"name": "r²SCAN, from the Berry phases and stresses of strained cells, the Born charges and the vibrations at Γ, at 0 K", "program": "dft", "known_error": "In our tests of r²SCAN on three crystals like wurtzite, d₃₃ was 2 to 20% from the measured one, and a soft crystal's coefficients, or those whose electrons' and atoms' parts largely cancel, can be much further off."}, "notes": ["The coefficients are the independent ones of one domain, in Voigt's notation, with x along a and y in the plane of a and b. e is for a held strain, and d for a free crystal. Both change sign in the inverted crystal.", "The values leave out spin–orbit coupling.", "The remaining notes are on the crystal's structure and ground state.", "The crystal's structure is within 0.1 Å of space group Aea2.", "The gap in r²SCAN is typically 20 to 30% too narrow, by our tests."], "caution": "Some of these results are doubtful; see the notes after them.", "values": {"largest_longitudinal_e_C_per_m2": null, "largest_longitudinal_d_pC_per_N": null, "largest_shear_d_pC_per_N": null, "size_of_hydrostatic_d_pC_per_N": null, "largest_longitudinal_g_mV_m_per_N": null, "largest_thickness_coupling_k2_percent": null, "largest_shear_thickness_coupling_k2_percent": null, "largest_clamped_film_e31f_C_per_m2": null, "largest_harvesting_figure_GPa": null, "e_C_per_m2": null, "d_pC_per_N": null}, "structure": {"cell": {"a": 10.821, "b": 10.727, "c": 10.876, "beta": 89.99}, "sites": [["Sr", "4a", 0, 0.0003, 0], ["Sr", "4a", -0.0001, 0.5004, 0.0533], ["Sr", "4a", 0.0041, 0.2516, 0.278], ["Sr", "4a", 0.2417, 0.2637, 0.5362], ["Sr", "4a", 0.241, 0.2364, 0.0174], ["W", "4a", 0.2428, 0.4916, 0.7743], ["W", "4a", 0.2428, 0.0086, 0.779], ["W", "4a", 0.484, 0.25, 0.2766], ["O", "4a", 0.0111, 0.2049, 0.6122], ["O", "4a", 0.011, 0.2952, 0.941], ["O", "4a", 0.1266, 0.1275, 0.8214], ["O", "4a", 0.1267, 0.3724, 0.7321], ["O", "4a", 0.1522, 0.431, 0.4026], ["O", "4a", 0.1528, 0.0682, 0.1505], ["O", "4a", 0.1703, 0.3878, 0.168], ["O", "4a", 0.1709, 0.1121, 0.3854], ["O", "4a", 0.336, 0.39, 0.8854], ["O", "4a", 0.3364, 0.1103, 0.6681], ["O", "4a", 0.3531, 0.4316, 0.6521], ["O", "4a", 0.3535, 0.0695, 0.9011], ["O", "4a", 0.3748, 0.1286, 0.2324], ["O", "4a", 0.3746, 0.3712, 0.3209]], "relaxed_in": "r²SCAN", "starting_structure": "a calculated one from the Materials Project"}, "ground_state": {"method": "r²SCAN", "program": "dft", "energy_above_hull_meV_per_atom": 68, "magnetic_order": "none"}, "notes_on_the_results": {"notes": ["The numbers that follow are only as calculated, and are too unsure to count as results. A small error in the forces would change the coefficients e by more than a quarter, mostly through the vibration at 4 cm⁻¹. That vibration's kinetic energy is 86% Sr.", "Piezoelectric stress coefficients, with x along a and y in the plane of a and b: e₁₁ = −1.54, e₁₂ = −1.04, e₁₃ = −0.45, e₁₅ = −0.07, e₂₄ = 6.43, e₂₆ = 10.17, e₃₁ = 1.99, e₃₂ = 1.71, e₃₃ = 0.20 and e₃₅ = 1.55 C/m².", "Elastic constants, with the atoms free and no field: C₁₁ = 169, C₁₂ = 55.7, C₁₃ = 69.3, C₂₂ = 175, C₂₃ = 73.5, C₃₃ = 165, C₄₄ = 64.1, C₅₅ = 43.8, C₆₆ = 50.6, C₁₅ = −13.1, C₂₅ = −11.4, C₃₅ = −1.5 and C₄₆ = −5.3 GPa.", "The longitudinal e is largest in size along (x, y, z) = (0.45, 0.81, 0.38), at +9.47 C/m². Of that, +0.06 comes from the electrons with the atoms held, and +9.41 from the atoms' shifts, to which the vibration at 4 cm⁻¹ (86% Sr, by kinetic energy) gives +9.94.", "The coupling k² of a plate's longitudinal thickness vibration is too unsure to count as a result, since a strain or a vibration is so soft that a small error in its stiffness would change it by more than a quarter. A shear thickness vibration's k² is too unsure to count as a result, since a small error in the forces would change it by more than a quarter.", "A clamped film's transverse coefficient e₃₁,f is too unsure to count as a result, since a small error in the forces would change it by more than a quarter.", "The strain coefficients d are too unsure to count one by one, since together they would change by more than a quarter with C₁₁, C₂₂, … C₆₆ each 1 GPa stiffer and the vibrations stiffer by their likely error. Most of that change comes from the vibrations, the lowest of which is at 4 cm⁻¹. So stiffened, the largest longitudinal d would be 7.9 pC/N and the largest shear coefficient would be 10.9 pC/N. A plate's largest voltage coefficient g is less sensitive, and is 34.6 mV m/N in size, with the field along (x, y, z) = (−0.47, 0.00, 0.88). The hydrostatic coefficient is too unsure to count as a result, since a small error in the forces would change it by more than a quarter.", "Those oversensitive figures came out as follows: the longitudinal k² 6.3%, the shear k² 13.7%, e₃₁,f 12.29 C/m², e₃₁,f²/ε 26.5 GPa, the largest longitudinal d 96.3 pC/N, the largest shear coefficient 243.9 pC/N and the hydrostatic coefficient 20.3 pC/N.", "The lowest vibration at Γ, at 4 cm⁻¹, is too near zero to tell whether the crystal would distort."]}, "run_times": {"this_property": ["r²SCAN DFPT Γ-point phonons, permittivity and Born charges with their ground state (44 atoms, 18 k-points, further k-points of its own for the field's response): 10 s on one H100 GPU.", "r²SCAN DFPT Γ-point phonons with their ground state (44 atoms, 72 k-points): 19 s on one H100 GPU.", "r²SCAN single point with Berry-phase polarisation, 9 runs (44 atoms, 48 k-points): 25 to 43 s each on 16 vCPUs (AMD EPYC), summing to 5.0 min.", "Together these used 81 vCPU-minutes and 29 s of an H100."]}}